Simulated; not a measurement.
{"material": "Hf0.5Zr0.5O2 with Ga on 6.25% of the cation sites and compensating vacancies on 1.56% of the O sites, as a (111) film at +1% biaxial strain", "series": ["Hf0.5Zr0.5O2 with 2 X on cation sites and 1 anion vacancy, in a cell of 32 formula units, as a (111) film at +1% strain: the element X changes", "Hf0.5Zr0.5O2 with 2 Ga on cation sites and 1 anion vacancy, in a cell of 32 formula units, as a (111) film: the strain changes", "Fluorite oxides with 2 Ga on cation sites and 1 anion vacancy, in a cell of 32 formula units, as a (111) film at +1% strain: the host changes"], "method": "Plane-wave PAW DFT in our DFT code, with static nuclei, in a neutral periodic cell of 32 formula units, Hf15Zr15Ga2O63. Structures were searched with the learned potential PET-MAD, which also proposed the steps, and relaxed on r²SCAN+rVV10's forces at the k-point (¼, ¼, ¼). Values in r²SCAN, PBEsol and LDA are each relaxed again in that functional, on its own lattice, and HSE06's are single points on the r²SCAN+rVV10 structures. Energies, gaps and charges are taken on four k-points that include Γ, after a search for lower electronic states, which also tries spin in the main method, and in the others if the gap is narrow. A gap is between the last filled and the first empty level there, a defect's included. The smooth cutoff is centred at 570 eV, or 510 eV in HSE06. The film is a bulk cell with no surfaces, whose plane is held at this strain from the same composition's stress-free polar phase (positive is tensile). It can stretch and shear out of that plane. The polar phase's long axis is a, its polar and spacer layers alternate along b, and its polar axis is c. Space groups are those of the pure oxides. Each phase was tested for a plateau by relaxing its atoms further, towards 0.001 eV/Å, and then its cell if they moved, and any fall of over 0.5 meV per formula unit was kept. The cations are in one fixed quasi-random arrangement. Coordinations are Hoppe's effective ones, with their weighted bond lengths. PET-MAD tried each compensating vacancy or guest anion on each site in turn, separately in each stress-free phase. The search for the tetragonal phase leans against forms in which Hf and Zr lose their eighth bond, and of two searches for a sevenfold phase, one that keeps it whole is preferred to one that half collapses. Each rival phase is clamped to the same plane, in the lowest of the orientations that fit it best. The polar phase has the film's named orientation, and is listed again in its own lowest one, which is the fair match for its rivals. Lattices are in the first one's axes. The orientations that are tried follow the pure phase's shape and symmetry, so with dopants or vacancies an untried one can lie lower. Only a second search, over more orientations, found the monoclinic phase. The first search's cell relaxed to a structure nearer to the tetragonal phase, and ended 17.8 meV per formula unit lower in r²SCAN+rVV10. The other methods keep the main one's orientations, which needn't be their lowest, as the functionals differ in how far they favour a denser one. A phase that wasn't found may last in an orientation that fits less well. Two cells' levels are lined up by the mean electrostatic potential at their O atoms. There is no vibrational, surface or interface energy.", "known_errors": ["The checks against measurements give mean differences, for r²SCAN+rVV10 unless another method is named. Our marks were set beforehand. A value's is in brackets, and changes between compositions or stresses have to be within 50% of their size, with 80% going the right way.", "The polar phase's lattice constants, against measured ones of HfO2 with Ce, Y or Zr and of ZrO2: 0.6% off on 16 values (mark 1%). This met our marks.", "The HSE06 gap, against a film of Hf0.5Zr0.5O2: 6% too high on 1 value (mark 10%). This met our marks.", "The tetragonal phase's energy over the monoclinic's at 0 K, against the heats of that change in hot HfO2 and ZrO2: 28% too high on 2 values (mark 30%); the change is 98% off. This missed our marks.", "Whether the dopants with which one lab found a high remanent polarisation (Y, La, Sr, Ba, Nd, Sm and Er) favour polar over monoclinic HfO2, at 6.25%, more than those with a low one (Al, Ga, In, Mg, Co and Ni): 42 of 42 pairs go the right way. This met our marks. The order within either group wasn't tested.", "Which way HfO2's phases move with more Y, Sr, Ba, Mg or Ce, against experiment: 5 of 6 go the right way. This met our marks. The wrong one is Mg's.", "Other dopants weren't checked, nor the effects of vacancies or strain.", "VASP's r²SCAN+rVV10 differs by 6% on 23 energies (of 36 meV per formula unit on average).", "In undoped crystals, on 33 energies (of 47 meV per formula unit on average), the differences from the RPA are 6% for r²SCAN+rVV10, 33% for r²SCAN, 13% for PBEsol, 35% for LDA and 50% for HSE06.", "A doped cell's stress-free phases are searched twice, the second time harder. So a lower form may remain.", "Another quasi-random arrangement of the dopants changed 84 energies between phases by 24% on average, and 28 meV per formula unit at most."], "doubts": ["Some of these results are doubtful; see the notes after them."], "energy_over_the_polar_phase_meV_per_formula_unit": {"monoclinic (P2₁/c)": {"r²SCAN+rVV10": 33.6, "r²SCAN": 31.4, "PBEsol": 26.4, "LDA": 31.3, "HSE06": 41.0, "methods_agree_on_the_sign": "yes"}, "antipolar orthorhombic (Pbca)": {"r²SCAN+rVV10": -1.6, "r²SCAN": 3.4, "PBEsol": 0.0, "LDA": -2.7, "HSE06": 6.5, "methods_agree_on_the_sign": "no"}, "tetragonal (P4₂/nmc)": {"methods_agree_on_the_sign": "yes"}, "best-oriented polar": {"r²SCAN+rVV10": 0.0, "r²SCAN": 0.0, "PBEsol": 0.0, "LDA": 0.0, "HSE06": 0.0, "methods_agree_on_the_sign": "too close to tell"}}, "lowest_of_these": {"r²SCAN+rVV10": "antipolar or polar or best-oriented polar (within 2 meV)", "r²SCAN": "polar or best-oriented polar (within 2 meV)", "PBEsol": "polar or antipolar or best-oriented polar (within 2 meV)", "LDA": "antipolar", "HSE06": "polar or best-oriented polar (within 2 meV)"}, "changes": {"from": "Hf0.5Zr0.5O2 with Ga on 6.25% of the cation sites and compensating vacancies on 1.56% of the O sites, as a (111) film at 0% biaxial strain", "the antipolar orthorhombic (Pbca) phase's energy over that of the polar phase in the film's named orientation, in meV per formula unit": {"r²SCAN+rVV10": 2.7, "r²SCAN": 3.0, "PBEsol": 2.9, "LDA": 2.2, "HSE06": 2.8, "methods_agree_on_the_sign": "yes"}, "the tetragonal (P4₂/nmc) phase's energy over that of the polar phase in the film's named orientation, in meV per formula unit": {"r²SCAN+rVV10": -1.0, "r²SCAN": -1.4, "PBEsol": -1.6, "LDA": 2.0, "HSE06": 0.0, "methods_agree_on_the_sign": "too close to tell", "note": "In the other case the tetragonal cell has lost many of its eighth bonds."}, "the best-oriented polar phase's energy over that of the polar phase in the film's named orientation, in meV per formula unit": {"r²SCAN+rVV10": 0.0, "r²SCAN": 0.0, "PBEsol": 0.0, "LDA": 0.0, "HSE06": 0.0, "methods_agree_on_the_sign": "too close to tell"}, "the polar phase's gap, in eV": {"r²SCAN+rVV10": -0.06, "r²SCAN": -0.05, "PBEsol": -0.04, "LDA": -0.07, "HSE06": -0.06, "methods_agree_on_the_sign": "yes"}, "the polar phase's last filled and first empty levels, in eV": {"HSE06": [-0.01, -0.07]}}, "phases": {"polar orthorhombic (Pca2₁)": {"search": "PET-MAD relaxed 17 starts, of which 17 kept this phase, and r²SCAN+rVV10 refined 1.", "r²SCAN+rVV10": {"a_b_c_A": [5.271, 5.041, 5.071], "angles_deg": [90.9, 90.7, 90.7], "volume_per_cation_site_A3": 33.67, "by_element": {"Ga": {"coordination": 5.0, "bond_A": 1.973, "bader_charge_e": 2.0}, "Hf": {"coordination": 6.6, "bond_A": 2.132, "bader_charge_e": 2.73}, "Zr": {"coordination": 6.5, "bond_A": 2.14, "bader_charge_e": 2.69}, "O": {"coordination": 3.3, "bond_A": 2.126, "bader_charge_e": -1.35}}, "mean_anion_shifts_from_fluorite_A": {"tetragonal_along_a": 0.357, "polar_along_c": 0.242, "antipolar_along_c": 0.25}, "mean_stress_in_the_plane_GPa": 2.8, "rms_shift_from_the_pure_phase_A": 0.13}, "r²SCAN": {"a_b_c_A": [5.29, 5.052, 5.084], "angles_deg": [90.9, 90.7, 90.7]}, "PBEsol": {"a_b_c_A": [5.262, 5.036, 5.064], "angles_deg": [90.9, 90.7, 90.7]}, "LDA": {"a_b_c_A": [5.211, 4.999, 5.021], "angles_deg": [90.9, 90.8, 90.7]}, "gap_eV": {"r²SCAN+rVV10": 3.96, "r²SCAN": 3.99, "PBEsol": 3.53, "LDA": 3.52, "HSE06": 5.09}, "lowest_sites_found": [{"what": "anion vacancy", "bonded_sites": ["Ga", "Zr", "Zr"], "nearest_dopant_A": 2.1}]}, "monoclinic (P2₁/c)": {"search": "PET-MAD relaxed 31 starts, of which 27 kept this phase, and r²SCAN+rVV10 refined 8.", "r²SCAN+rVV10": {"a_b_c_A": [5.092, 5.262, 4.931], "angles_deg": [89.9, 94.5, 90.2], "volume_per_cation_site_A3": 32.93, "by_element": {"Ga": {"coordination": 5.1, "bond_A": 1.983, "bader_charge_e": 1.99}, "Hf": {"coordination": 6.6, "bond_A": 2.117, "bader_charge_e": 2.71}, "Zr": {"coordination": 6.6, "bond_A": 2.129, "bader_charge_e": 2.68}, "O": {"coordination": 3.3, "bond_A": 2.111, "bader_charge_e": -1.35}}, "mean_stress_in_the_plane_GPa": -5.1}, "r²SCAN": {"a_b_c_A": [5.116, 5.271, 4.943], "angles_deg": [89.9, 94.5, 90.2]}, "PBEsol": {"a_b_c_A": [5.088, 5.26, 4.921], "angles_deg": [89.9, 94.5, 90.2]}, "LDA": {"a_b_c_A": [5.036, 5.222, 4.882], "angles_deg": [89.9, 94.5, 90.2]}, "gap_eV": {"r²SCAN+rVV10": 4.09, "r²SCAN": 4.19, "PBEsol": 3.63, "LDA": 3.59, "HSE06": 5.24}, "last_filled_and_first_empty_levels'_shifts_from_the_polar_phase_eV": {"HSE06": [-0.11, 0.04]}, "lowest_sites_found": [{"what": "anion vacancy", "bonded_sites": ["Ga", "Hf", "Zr"], "nearest_dopant_A": 2.0}]}, "antipolar orthorhombic (Pbca)": {"search": "PET-MAD relaxed 22 starts, of which 22 kept this phase, and r²SCAN+rVV10 refined 3.", "r²SCAN+rVV10": {"a_b_c_A": [5.243, 5.023, 5.085], "angles_deg": [90.9, 90.9, 91.2], "volume_per_cation_site_A3": 33.47, "by_element": {"Ga": {"coordination": 4.9, "bond_A": 1.973, "bader_charge_e": 2.0}, "Hf": {"coordination": 6.8, "bond_A": 2.139, "bader_charge_e": 2.73}, "Zr": {"coordination": 6.6, "bond_A": 2.147, "bader_charge_e": 2.68}, "O": {"coordination": 3.4, "bond_A": 2.13, "bader_charge_e": -1.35}}, "mean_stress_in_the_plane_GPa": 3.7}, "r²SCAN": {"a_b_c_A": [5.255, 5.038, 5.099], "angles_deg": [90.9, 91.0, 91.3]}, "PBEsol": {"a_b_c_A": [5.237, 5.019, 5.079], "angles_deg": [90.9, 90.9, 91.2]}, "LDA": {"a_b_c_A": [5.194, 4.979, 5.036], "angles_deg": [91.0, 90.8, 91.1]}, "gap_eV": {"r²SCAN+rVV10": 4.19, "r²SCAN": 4.25, "PBEsol": 3.7, "LDA": 3.68, "HSE06": 5.34}, "last_filled_and_first_empty_levels'_shifts_from_the_polar_phase_eV": {"HSE06": [-0.02, 0.23]}, "lowest_sites_found": [{"what": "anion vacancy", "bonded_sites": ["Ga", "Zr", "Zr"], "nearest_dopant_A": 2.1}]}, "tetragonal (P4₂/nmc)": {"search": "PET-MAD relaxed 19 starts, of which 19 kept this phase, and r²SCAN+rVV10 refined 4.", "r²SCAN+rVV10": {"a_b_c_A": [5.198, 5.076, 5.067], "angles_deg": [90.5, 91.6, 91.1], "volume_per_cation_site_A3": 33.4, "by_element": {"Ga": {"coordination": 4.0, "bond_A": 1.897, "bader_charge_e": 1.99}, "Hf": {"coordination": 6.4, "bond_A": 2.125, "bader_charge_e": 2.73}, "Zr": {"coordination": 6.5, "bond_A": 2.145, "bader_charge_e": 2.69}, "O": {"coordination": 3.2, "bond_A": 2.119, "bader_charge_e": -1.35}}, "mean_stress_in_the_plane_GPa": 1.7, "rms_shift_from_the_pure_phase_A": 0.23, "share_of_Hf_and_Zr_with_eight_bonds_of_those_that_vacancies_allow": 0.53}, "r²SCAN": {"a_b_c_A": [5.218, 5.088, 5.077], "angles_deg": [90.5, 91.7, 91.1]}, "PBEsol": {"a_b_c_A": [5.184, 5.073, 5.06], "angles_deg": [90.5, 91.7, 91.2]}, "LDA": {"a_b_c_A": [5.131, 5.032, 5.022], "angles_deg": [90.5, 91.7, 91.3]}, "gap_eV": {"r²SCAN+rVV10": 4.65, "r²SCAN": 4.67, "PBEsol": 4.13, "LDA": 4.14, "HSE06": 5.78}, "last_filled_and_first_empty_levels'_shifts_from_the_polar_phase_eV": {"HSE06": [-0.1, 0.6]}, "lowest_sites_found": [{"what": "anion vacancy", "bonded_sites": ["Ga", "Hf", "Hf", "Hf"], "nearest_dopant_A": 2.4}]}, "best-oriented polar": {"search": "PET-MAD relaxed 22 starts, of which 22 kept this phase, and r²SCAN+rVV10 refined 3.", "r²SCAN+rVV10": {"a_b_c_A": [5.27, 5.041, 5.071], "angles_deg": [90.9, 90.7, 90.7], "volume_per_cation_site_A3": 33.67, "by_element": {"Ga": {"coordination": 5.0, "bond_A": 1.973, "bader_charge_e": 2.0}, "Hf": {"coordination": 6.6, "bond_A": 2.132, "bader_charge_e": 2.73}, "Zr": {"coordination": 6.5, "bond_A": 2.14, "bader_charge_e": 2.69}, "O": {"coordination": 3.3, "bond_A": 2.126, "bader_charge_e": -1.35}}, "mean_stress_in_the_plane_GPa": 2.8}, "r²SCAN": {"a_b_c_A": [5.29, 5.052, 5.084], "angles_deg": [90.9, 90.7, 90.7]}, "PBEsol": {"a_b_c_A": [5.262, 5.036, 5.064], "angles_deg": [90.9, 90.7, 90.7]}, "LDA": {"a_b_c_A": [5.211, 4.999, 5.021], "angles_deg": [90.9, 90.8, 90.7]}, "gap_eV": {"r²SCAN+rVV10": 3.96, "r²SCAN": 3.99, "PBEsol": 3.53, "LDA": 3.52, "HSE06": 5.09}, "last_filled_and_first_empty_levels'_shifts_from_the_polar_phase_eV": {"HSE06": [0.0, 0.0]}}, "non-polar orthorhombic (Pbcn)": {"not_found": "It wasn't found without stress, so it wasn't tried as a film."}}, "r²SCAN+rVV10_structure_of_the_polar_phase": {"cell_A": [[10.541, -0.072, -0.081], [-0.051, 10.082, -0.081], [-0.051, -0.072, 10.141]], "fractional_positions": {"Ga": "0.0028 0.0071 0.0110; 0.2245 0.4929 0.2666", "Hf": "0.0145 0.0098 0.4999; 0.9829 0.2361 0.7577; 0.0128 0.5078 0.5022; 0.9932 0.7446 0.2510; 0.2656 0.2439 0.4973; 0.2620 0.7356 0.4906; 0.4842 0.2480 0.2506; 0.4825 0.2471 0.7518; 0.5247 0.5092 0.9953; 0.5146 0.5093 0.4959; 0.4894 0.7425 0.2521; 0.7302 0.0090 0.7481; 0.7630 0.2426 0.9978; 0.7665 0.2419 0.4990; 0.7712 0.7475 0.9994", "Zr": "0.9866 0.2401 0.2475; 0.0213 0.5086 0.0045; 0.9839 0.7467 0.7510; 0.2340 0.0075 0.2469; 0.2396 0.0141 0.7386; 0.2623 0.2478 0.0098; 0.2322 0.5071 0.7455; 0.2755 0.7221 0.0150; 0.5107 0.0100 0.9973; 0.5149 0.0099 0.4955; 0.4798 0.7425 0.7457; 0.7347 0.0088 0.2444; 0.7392 0.5061 0.2494; 0.7358 0.5102 0.7457; 0.7647 0.7433 0.4968", "O": "0.1360 0.1438 0.1307; 0.1147 0.1411 0.3786; 0.1363 0.1484 0.6284; 0.1041 0.1014 0.8821; 0.0697 0.4036 0.1782; 0.1798 0.4081 0.4329; 0.0627 0.4073 0.6804; 0.1808 0.4040 0.9203; 0.1532 0.6254 0.1385; 0.1091 0.6417 0.3807; 0.1342 0.6435 0.6271; 0.1209 0.6562 0.8840; 0.0811 0.8942 0.1444; 0.1757 0.9021 0.4159; 0.0710 0.9084 0.6742; 0.3862 0.1120 0.1256; 0.3647 0.1062 0.3745; 0.3842 0.1088 0.6240; 0.3548 0.1146 0.8752; 0.3182 0.3510 0.1839; 0.4323 0.3390 0.4302; 0.3175 0.3428 0.6757; 0.4337 0.3430 0.9293; 0.4086 0.6201 0.1126; 0.3586 0.6005 0.3612; 0.3827 0.6080 0.6165; 0.3697 0.6017 0.8709; 0.3252 0.8448 0.1765; 0.4292 0.8377 0.4263; 0.3133 0.8430 0.6676; 0.3993 0.8570 0.9142; 0.6351 0.1447 0.1226; 0.6152 0.1453 0.3725; 0.6351 0.1447 0.6239; 0.6057 0.1422 0.8734; 0.5703 0.4087 0.1744; 0.6811 0.4085 0.4294; 0.5650 0.4113 0.6768; 0.6864 0.4095 0.9234; 0.6505 0.6415 0.1235; 0.6139 0.6410 0.3730; 0.6329 0.6447 0.6219; 0.6156 0.6491 0.8735; 0.5693 0.9053 0.1697; 0.6780 0.9073 0.4221; 0.5632 0.9094 0.6749; 0.6757 0.9072 0.9246; 0.8866 0.1031 0.1158; 0.8648 0.1057 0.3729; 0.8862 0.1062 0.6224; 0.8488 0.1198 0.8657; 0.8194 0.3395 0.1756; 0.9291 0.3422 0.4259; 0.8191 0.3411 0.6777; 0.9364 0.3396 0.9320; 0.8975 0.6126 0.1255; 0.8658 0.6085 0.3751; 0.8835 0.6084 0.6243; 0.8674 0.6119 0.8760; 0.8246 0.8441 0.1771; 0.9308 0.8457 0.4226; 0.8171 0.8447 0.6747; 0.9342 0.8562 0.9229"}}, "notes_on_the_results": {"doubts": ["The cell that is listed as tetragonal is so only on average. It has distorted with the cell's own period, and only 53% of the Hf and Zr that could have eight bonds keep them. An undistorted tetragonal phase would lie higher."]}, "run_times": ["one phase's search with PET-MAD, and its r²SCAN+rVV10 relaxations in our DFT code, 5 runs (95 atoms): 739 to 1,706 s each on 4 vCPUs (AMD EPYC).", "one phase's search with PET-MAD, and its r²SCAN+rVV10 relaxations in our DFT code, 5 runs (95 atoms): 730 to 2,903 s each on 8 vCPUs (AMD EPYC).", "tighter r²SCAN+rVV10 relaxations of the phases in our DFT code, 6 runs (95 atoms): 40 to 199 s each on 8 vCPUs (AMD EPYC, Intel Xeon).", "one phase's r²SCAN+rVV10 relaxations in our DFT code as a clamped film, with starts and steps from PET-MAD, 6 runs (95 atoms): 191 to 707 s each on 8 vCPUs (AMD EPYC).", "r²SCAN+rVV10 single points in our DFT code, with a search for lower electronic states and Bader charges (95 atoms): 1,324 s on 8 vCPUs (AMD EPYC).", "the phases, bands and saddle relaxed again in r²SCAN, in our DFT code, with steps from PET-MAD, 2 runs (95 atoms): 141 to 2,231 s each on 8 vCPUs (AMD EPYC, Intel Xeon).", "tighter r²SCAN relaxations of the phases in our DFT code, 2 runs (95 atoms): 48 to 874 s each on 8 vCPUs (AMD EPYC, Intel Xeon).", "r²SCAN single points in our DFT code, with a search for lower electronic states (95 atoms): 656 s on 8 vCPUs (AMD EPYC).", "the phases, bands and saddle relaxed again in PBEsol, in our DFT code, with steps from PET-MAD, 2 runs (95 atoms): 69 to 1,798 s each on 8 vCPUs (AMD EPYC, Intel Xeon).", "tighter PBEsol relaxations of the phases in our DFT code, 2 runs (95 atoms): 44 to 277 s each on 8 vCPUs (AMD EPYC).", "PBEsol single points in our DFT code, with a search for lower electronic states (95 atoms): 118 s on 8 vCPUs (AMD EPYC).", "the phases, bands and saddle relaxed again in LDA, in our DFT code, with steps from PET-MAD, 2 runs (95 atoms): 126 to 1,782 s each on 8 vCPUs (AMD EPYC).", "tighter LDA relaxations of the phases in our DFT code, 2 runs (95 atoms): 34 to 261 s each on 8 vCPUs (AMD EPYC, Intel Xeon).", "LDA single points in our DFT code, with a search for lower electronic states (95 atoms): 117 s on 8 vCPUs (AMD EPYC).", "HSE06 single points in our DFT code, with a search for lower electronic states (95 atoms): 2,133 s on 16 vCPUs (AMD EPYC).", "HSE06 single points in our DFT code, with a search for lower electronic states (95 atoms): 72 s on one H100."]}